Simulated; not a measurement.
{"formula": "C12H9NO4", "space_group": "P-1", "property": "Bader charges", "method": {"name": "r²SCAN+rVV10, with Bader's analysis of the density", "program": "our DFT code", "known_error": "In our tests on over 100 crystals, our DFT code's and VASP's mean charges of an element differed by 0.01 e in the median, and by about 0.3 e at most, in perchlorates, where our DFT code's match a calculation with all the electrons."}, "notes": ["Sites are numbered by element in the order of the structure's list, and are given only where an element's atoms differ by 0.05 e or more.", "A Bader charge is not an oxidation state: in a salt it's usually smaller, and in an alloy it also counts how the atoms share the space.", "Our own script averages the atoms' charges, and gives any maximum of the density on a bond between two like atoms of a non-metal or metalloid to those atoms.", "The remaining notes are on the crystal's structure and ground state.", "In a crystal of molecules, the gap in r²SCAN+rVV10 was typically 35 to 45% narrower than by G₀W₀ in our tests."], "values": {"mean_charges_e": {"C": 0.43, "H": 0.1, "O": -1.19, "N": -1.29}, "charges_of_unlike_sites_e": {"C1": 0.34, "C2": -0.05, "C3": -0.04, "C4": -0.03, "C5": -0.04, "C6": 0.02, "C7": 1.46, "C8": 1.46, "C9": 1.68, "C10": -0.01, "C11": 0.0, "C12": 0.38, "H1": 0.09, "H2": 0.11, "H3": 0.07, "H4": 0.13, "H5": 0.13, "H6": 0.1, "H7": 0.08, "H8": 0.08, "H9": 0.08, "O1": -1.15, "O2": -1.22, "O3": -1.2, "O4": -1.2}, "mean_basin_volumes_Å3": {"C": 9.3, "H": 6.1, "O": 17.2, "N": 11.2}}, "structure": {"cell": {"a": 6.484, "b": 7.091, "c": 11.443, "alpha": 79.1, "beta": 78.68, "gamma": 76.2}, "sites": [["C", "2i", 0.0193, 0.2144, 0.1609], ["C", "2i", 0.0887, 0.7205, 0.5202], ["C", "2i", 0.0829, 0.6909, 0.3179], ["C", "2i", 0.138, 0.2326, 0.6659], ["C", "2i", 0.1319, 0.202, 0.4638], ["C", "2i", 0.1386, 0.8292, 0.8812], ["C", "2i", 0.1672, 0.7044, 0.6352], ["C", "2i", 0.2005, 0.1593, 0.3389], ["C", "2i", 0.2021, 0.2879, 0.0791], ["C", "2i", 0.2005, 0.6656, 0.4119], ["C", "2i", 0.2496, 0.1779, 0.556], ["C", "2i", 0.4486, 0.2643, 0.901], ["H", "2i", 0.1256, 0.8238, 0.9774], ["H", "2i", 0.163, 0.6452, 0.2323], ["H", "2i", 0.2255, 0.2168, 0.7398], ["H", "2i", 0.2823, 0.8629, 0.8231], ["H", "2i", 0.3712, 0.6015, 0.4008], ["H", "2i", 0.4216, 0.1219, 0.5444], ["H", "2i", 0.3879, 0.407, 0.8507], ["H", "2i", 0.4324, 0.7192, 0.0488], ["H", "2i", 0.5147, 0.1535, 0.8422], ["O", "2i", 0.2742, 0.1939, 0.984], ["O", "2i", 0.2712, 0.4222, 0.0973], ["O", "2i", 0.3464, 0.6402, 0.6594], ["O", "2i", 0.3748, 0.0813, 0.29], ["N", "2i", 0.0149, 0.2223, 0.2832]], "relaxed_in": "r²SCAN+rVV10", "starting_structure": "a measured one from the Crystallography Open Database"}, "ground_state": {"method": "r²SCAN+rVV10", "program": "our DFT code", "energy_above_hull_meV_per_atom": 255, "magnetic_order": "none"}, "notes_on_the_results": {"notes": ["The remaining notes are on the crystal's structure and ground state.", "Its volume ends 9% smaller than in the measured structure from which it began. The calculation leaves out thermal and zero-point expansion."]}, "run_times": {"this_property": ["Our DFT code, r²SCAN+rVV10 single point with Bader charges (52 atoms, 90 k-points): 26 s on 16 vCPUs (AMD EPYC)."]}}